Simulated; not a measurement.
{"reaction": "[Ni(C₆H₄O₂)(H₂O)₄] + C₆H₄O₂²⁻ ⇌ [Ni(C₆H₄O₂)₂(H₂O)₂]²⁻ + 2 H₂O", "what": "Binding of C₆H₄O₂²⁻, to give Ni(II) with 2 × catecholate, at a net charge of −2", "ligand": {"name": "catecholate", "as_a_neutral_molecule": "C₆H₆O₂", "SMILES_without_its_movable_protons,_and_with_its_donors_numbered": "[O-:1]c1ccccc1[O-:2]"}, "about": "An equilibrium in water at 25 °C and infinite dilution, of the sort that decides what wet etches, cleans and polishes dissolve and keep in solution. A complex here has one central atom, and is given in its lowest form found, with whatever number of bound waters that has. Ions and ligands are crossed to fill series, so many of these species would really precipitate, polymerise or react further, or form too slowly to be seen, and none of that is considered.", "series": ["Binding of C₆H₄O₂²⁻, to give M(II) with 2 × catecholate, at a net charge of −2", "Binding of L, with a charge of −2, to give Ni(II) with 2 × L, at a net charge of −2", "Binding of C₆H₄O₂²⁻, to give Ni(II) with n × catecholate, at a net charge of +2 − 2n"], "method": {"solvent": "There are two models of the water, both inside a continuum. The fuller one gives each solute 12 explicit outer waters, beyond any that are bound to its centre. The other has no outer waters. The continuum has no hydrogen bonds, and hydrates small or highly charged ions too weakly, so without outer waters a reaction that neutralises charge is often too favourable by many powers of ten.", "structures": "The learned potential OrbMol-v2, with a cheap continuum and corrections from DFT, searched the number of bound waters, the donors, the protons' places, the shape and the conformation. The lowest forms were then relaxed in B3LYP-D4 by PySCF, in C-PCM water with SMD's radii, with def2-SVP on H to F, def2-TZVP on heavier atoms (less the main groups' f functions), and diffuse functions on N, chalcogens and halogens. They were ranked by their free energy in ωB97M-V, the main method, less 8 kJ/mol for each bound water, which is our estimate of its gain from outer waters. The lowest was given outer waters, as were any close second and any likely form with one or two more bound waters, which may last only among outer ones. The lowest of those was then taken, by that method and the potential's vibrations, or by DFT's own where those were in doubt. It's used in every method. The model with no outer waters uses the form from which that cluster was begun, which needn't be its own lowest. Except under its clusters, a species is described below as it is with no outer waters.", "outer_waters": "The learned potential searched about 250 arrangements of the outer waters on that form, and B3LYP-D4 relaxed the whole of the likeliest cluster in which the solute keeps its protons and ligands. Its vibrations are from one-sided differences of DFT's forces, less the potential's estimate of their anharmonic error. A solute X has the chemical potential of X(H₂O)₁₂, less that of (H₂O)₁₂ at a twelfth of the liquid's concentration. One minimum so stands for the liquid's many arrangements. Bound waters may come off as it relaxes, which leaves more than 12 outer ones, and those further ones are subtracted at water's own chemical potential. The solute's conformation isn't searched again among the waters, so it may keep an inner hydrogen bond that they would really open. A free ligand, or an ion with only water's ligands, usually has the mean of two or three independent searches. Any CCSD(T) value with outer waters is ωB97M-V's, plus what CCSD(T) changes in the reaction without them, in which each proton is for this counted as H₃O⁺ less H₂O. There is none if a species has another form among the waters.", "free_energies": "All methods share the terms for nuclear motion: a rigid rotor with B3LYP-D4's unscaled harmonic vibrations, from differences of its forces, with Grimme's free-rotor entropy for modes under about 100 cm⁻¹. Small imaginary wavenumbers, which waters' nearly free turns often give, count as real. The terms include the spin's multiplicity and the symmetry number, which for a complex and its clusters is that of its donors on the nearest ideal polyhedron, halved if it's chiral and its ligand isn't. A linear complex has the whole molecule's, if that is larger. Other forms, conformers and orbital degeneracy aren't counted. Solutes are at 1 mol/L, and water is the pure liquid.", "stand_ins": "So it searched again, with a closed-shell element standing in for the centre, for the forms and outer waters of [Ni(C₆H₄O₂)₂(H₂O)₂]²⁻. DFT relaxed both results with the real element, and the second was taken if it was clearly lower or a new form.", "energies": "Final energies are single points by PySCF, in the def2-TZVPD basis with density fitting, in SMD's continuum of water at 25 °C, with SMD18's radii for Br and I and at least 2 Å for each metal. Elements past Kr have def2's scalar-relativistic core potentials, and there is no other relativity, no spin–orbit coupling and no counterpoise correction. The second continuum is C-PCM, with 1.2 times the van der Waals radii (1.32 Å for H, and at least 2.4 Å for metals) and no surface tensions. The values in a vacuum are on the same structures. There most ions with two or more negative charges don't bind their last electrons, which only the basis holds in. Open shells are unrestricted. Several fillings of the centre's open shell were tried where its levels lie close. ", "water": "With outer waters, a water molecule's chemical potential is the step from (H₂O)₁₂ to (H₂O)₁₃, by the means of about 16 searches of each. Without them, it's that of one molecule in the continuum, at 55.34 mol/L.", "properties": "Charges, spins and Wiberg's bond orders are of ωB97M-V's orbitals in SMD, in intrinsic atomic orbitals that are built on the free atoms' Hartree–Fock orbitals. The frontier levels are that calculation's too, where the lowest empty one is often a diffuse state, and the dipole is about the centre of mass.", "tests": "Of 464 species that were searched again with twice the starts, 13 came out over 14 kJ/mol lower with outer waters, which is 2.5 powers of ten in a constant, and 13 as much higher. The largest fall was 25 kJ/mol. Of 925 searches of outer waters on ions that had several, 1 ended over 25 kJ/mol above their middle one, or the lower of two. Such a stray is left out, but wouldn't be noticed in a complex with a ligand, which nearly always has only one. In 189 reactions with no outer waters, ωB97M-V/def2-QZVPPD was 2.9 kJ/mol from the main method on average (4.2% of their free energies' mean size). In 189 reactions with no outer waters, ωB97M-V by Psi4 was 0.9 kJ/mol from the main method on average (1.3% of their free energies' mean size).", "runs": "The runs below include those on rival forms, whose warnings needn't apply to the forms that are used."}, "doubts": ["Some of these results are doubtful; see the notes after them."], "results": [{"model": "with 12 outer waters", "equation": "[Ni(C₆H₄O₂)(H₂O)₄] + C₆H₄O₂²⁻ ⇌ [Ni(C₆H₄O₂)₂(H₂O)₂]²⁻ + 2 H₂O", "known_error": "Against 553 binding constants that were measured, or follow from measured constants, ωB97M-V's values with 12 outer waters were 2.5 powers of ten off on average (50% of their mean size), with a mean error of +1.8. The other methods' average misses were: PBE0-D3(BJ) 3.3, r²SCAN-D4 2.9, CCSD(T) 2.5 (on 131). Between like-charged cases that differ only in the ion or the ligand, the 2741 changes were off by 67% of their measured mean size, and 92% of the 1754 of a power of ten or more had the right sign. Within one oxidation state, the 2708 changes were off by 67% of their measured mean size, and 92% of the 1736 of a power of ten or more had the right sign. The check of ωB97M-V, whose marks were 2 powers of ten, 50% and 85%, was missed. For the 172 with a ligand that we class, like this one, as binding by two donors, the mean error was +2.3, with a standard deviation of 1.8. For the 9 with this case's charges, the mean error was +1.2, with a standard deviation of 2.5. For the 43 with this ion, the mean error was +3.4, with a standard deviation of 2.5. For the 9 with this ligand, the mean error was +2.7, with a standard deviation of 2.2.", "scatter": "Independent searches of one solute's outer waters scatter by about 6 kJ/mol, which here is a standard deviation of about 1.5 in the value.", "log₁₀ K of binding": {"ωB97M-V": 9.1, "PBE0-D3(BJ)": 8.0, "r²SCAN-D4": 7.4}, "agreement": "The 3 methods agree in sign, and span 1.7, or 19% of ωB97M-V's value. They share the structures and the model of the water, whose errors aren't in that spread."}, {"model": "with no outer waters", "equation": "[Ni(C₆H₄O₂)(H₂O)₄] + C₆H₄O₂²⁻ ⇌ [Ni(C₆H₄O₂)₂(H₂O)₂]²⁻ + 2 H₂O", "known_error": "Against 553 binding constants that were measured, or follow from measured constants, ωB97M-V's values with no outer waters were 9.3 powers of ten off on average (185% of their mean size), with a mean error of +9.3. The other methods' average misses were: PBE0-D3(BJ) 10.0, r²SCAN-D4 10.1, LC-ωPBE-D3(BJ) 10.4, CCSD(T) 9.1 (on 188). Between like-charged cases that differ only in the ion or the ligand, the 2741 changes were off by 121% of their measured mean size, and 93% of the 1754 of a power of ten or more had the right sign. Within one oxidation state, the 2708 changes were off by 120% of their measured mean size, and 93% of the 1736 of a power of ten or more had the right sign. The check of ωB97M-V, whose marks were 2 powers of ten, 50% and 85%, was missed. For the 172 with a ligand that we class, like this one, as binding by two donors, the mean error was +9.8, with a standard deviation of 4.6. For the 9 with this case's charges, the mean error was +9.2, with a standard deviation of 4.6. For the 43 with this ion, the mean error was +9.3, with a standard deviation of 5.4. For the 9 with this ligand, the mean error was +15.7, with a standard deviation of 6.3.", "log₁₀ K of binding": {"ωB97M-V": 15.9, "PBE0-D3(BJ)": 15.8, "r²SCAN-D4": 16.1, "LC-ωPBE-D3(BJ)": 16.6}, "agreement": "The 4 methods agree in sign, and span 0.8, or 5% of ωB97M-V's value. They share the structures and the model of the water, whose errors aren't in that spread.", "in_another_continuum": {"ωB97M-V in C-PCM": 21.5}}], "free_energy's_parts_kJ_per_mol": {"ωB97M-V energy in a vacuum": -368.0, "ωB97M-V SMD solvation": 283.4, "B3LYP-D4 nuclear motion, with spin and symmetry": -6.4, "total with no outer waters": -91.0, "ωB97M-V change to the model with outer waters": 38.8, "total with 12 outer waters": -52.2}, "species": [{"species": "[Ni(C₆H₄O₂)(H₂O)₄]", "spin": "triplet", "spins_tried": ["triplet"], "ωB97M-V_⟨S²⟩": 2.003, "coordination_number": 6, "shape": "octahedral", "opposite_each_other": ["H₂O and H₂O", "H₂O and phenolic O of C₆H₄O₂", "H₂O and phenolic O of C₆H₄O₂"], "bonds_to_the_centre": [{"donor": "phenolic O of C₆H₄O₂", "B3LYP-D4_lengths_Å": [1.998, 2.0], "ωB97M-V_bond_orders": [0.24, 0.24]}, {"donor": "H₂O", "B3LYP-D4_lengths_Å": [2.13, 2.135, 2.153, 2.153], "ωB97M-V_bond_orders": [0.14, 0.14, 0.14, 0.14]}], "ωB97M-V_charges_e": {"Ni": 1.37, "C₆H₄O₂": -1.68, "H₂O, on average": 0.08}, "ωB97M-V_spin_on_the_centre": 1.76, "most_positive_proton": {"on": "O", "ωB97M-V_charge_e": 0.431, "B3LYP-D4_bond_length_Å": 0.971}, "ωB97M-V_levels_eV": {"highest filled": -6.945, "lowest empty": 0.591}, "ωB97M-V_dipole_D": 12.73, "ωB97M-V_SMD_solvation_energy_kJ_per_mol": -188.7, "B3LYP-D4_zero_point_energy_kJ_per_mol": 481.8, "symmetry_number": 2, "searched": {"relaxations by the learned potential": 528, "constitutions ranked by DFT": 65, "forms that DFT began to relax": 13}, "other_forms": [{"form": "[Ni(C₆H₄O₂)(H₂O)₃]", "spin": "triplet", "shape": "square pyramidal", "donors": {"phenolic O of C₆H₄O₂": 2, "H₂O": 3}, "free_energy_above_it_with_no_outer_waters_kJ_per_mol": {"ωB97M-V": 14.4, "PBE0-D3(BJ)": 9.3, "r²SCAN-D4": 15.9, "LC-ωPBE-D3(BJ)": 8.3}}, {"form": "[Ni(C₆H₅O₂)(OH)(H₂O)₄]", "spin": "triplet", "shape": "octahedral", "donors": {"phenolic O of C₆H₅O₂": 1, "H₂O": 4, "OH": 1}, "the_ligands'_movable_protons_are_on": {"phenolic O": 1}, "free_energy_above_it_with_no_outer_waters_kJ_per_mol": {"ωB97M-V": 32.0, "PBE0-D3(BJ)": 29.4, "r²SCAN-D4": 27.2, "LC-ωPBE-D3(BJ)": 35.0}}], "its_clusters_with_outer_waters": [{"hydrogen_bonds_given_to_the_outer_waters": 8, "hydrogen_bonds_taken_from_them": 8, "ωB97M-V_charge_on_them_e": -0.04, "B3LYP-D4_bonds_to_the_centre_Å": {"phenolic O of C₆H₄O₂": [2.042, 2.051], "H₂O": [2.114, 2.115, 2.138, 2.168]}, "ωB97M-V_chemical_potential_less_that_with_no_outer_waters_kJ_per_mol": -48.2}]}, {"species": "C₆H₄O₂²⁻", "spin": "singlet", "ωB97M-V_most_negative_donor's_charge_e": -0.92, "ωB97M-V_levels_eV": {"highest filled": -6.271, "lowest empty": 1.374}, "ωB97M-V_dipole_D": 12.17, "ωB97M-V_SMD_solvation_energy_kJ_per_mol": -926.7, "B3LYP-D4_zero_point_energy_kJ_per_mol": 218.0, "symmetry_number": 2, "searched": {"relaxations by the learned potential": 132, "constitutions ranked by DFT": 1, "forms that DFT began to relax": 3}, "its_clusters_with_outer_waters": [{"hydrogen_bonds_given_to_the_outer_waters": 0, "hydrogen_bonds_taken_from_them": 6, "ωB97M-V_charge_on_them_e": -0.68, "ωB97M-V_chemical_potential_less_that_with_no_outer_waters_kJ_per_mol": -67.7}, {"hydrogen_bonds_given_to_the_outer_waters": 0, "hydrogen_bonds_taken_from_them": 6, "ωB97M-V_charge_on_them_e": -0.68, "ωB97M-V_chemical_potential_less_that_with_no_outer_waters_kJ_per_mol": -67.4}, {"hydrogen_bonds_given_to_the_outer_waters": 0, "hydrogen_bonds_taken_from_them": 6, "ωB97M-V_charge_on_them_e": -0.65, "ωB97M-V_chemical_potential_less_that_with_no_outer_waters_kJ_per_mol": -65.4}]}, {"species": "[Ni(C₆H₄O₂)₂(H₂O)₂]²⁻", "spin": "triplet", "spins_tried": ["triplet", "singlet"], "ωB97M-V_⟨S²⟩": 2.003, "coordination_number": 6, "shape": "octahedral", "opposite_each_other": ["H₂O and phenolic O of C₆H₄O₂", "H₂O and phenolic O of C₆H₄O₂", "phenolic O of C₆H₄O₂ and phenolic O of C₆H₄O₂"], "bonds_to_the_centre": [{"donor": "phenolic O of C₆H₄O₂", "B3LYP-D4_lengths_Å": [2.021, 2.025, 2.027, 2.067], "ωB97M-V_bond_orders": [0.21, 0.21, 0.23, 0.2]}, {"donor": "H₂O", "B3LYP-D4_lengths_Å": [2.195, 2.374], "ωB97M-V_bond_orders": [0.12, 0.08]}], "ωB97M-V_charges_e": {"Ni": 1.35, "C₆H₄O₂, on average": -1.69, "H₂O, on average": 0.02}, "ωB97M-V_spin_on_the_centre": 1.75, "most_positive_proton": {"on": "O", "ωB97M-V_charge_e": 0.424, "B3LYP-D4_bond_length_Å": 0.971}, "ωB97M-V_levels_eV": {"highest filled": -6.76, "lowest empty": 0.888}, "ωB97M-V_dipole_D": 4.89, "ωB97M-V_SMD_solvation_energy_kJ_per_mol": -770.4, "B3LYP-D4_zero_point_energy_kJ_per_mol": 577.3, "symmetry_number": 1.0, "searched": {"relaxations by the learned potential": 1584, "constitutions ranked by DFT": 143, "forms that DFT began to relax": 39}, "other_forms": [{"form": "[Ni(C₆H₄O₂)₂]²⁻", "spin": "triplet", "shape": "tetrahedral", "donors": {"phenolic O of C₆H₄O₂": 4}, "free_energy_above_it_with_no_outer_waters_kJ_per_mol": {"ωB97M-V": 1.5, "PBE0-D3(BJ)": -8.2, "r²SCAN-D4": 3.8, "LC-ωPBE-D3(BJ)": -13.0}}, {"form": "[Ni(C₆H₄O₂)₂]²⁻", "spin": "singlet", "shape": "square planar", "donors": {"phenolic O of C₆H₄O₂": 4}, "free_energy_above_it_with_no_outer_waters_kJ_per_mol": {"ωB97M-V": 8.0, "PBE0-D3(BJ)": 7.3, "r²SCAN-D4": -2.2, "LC-ωPBE-D3(BJ)": -20.5}}], "B3LYP-D4_harmonic_wavenumbers_cm⁻¹": "20 32 54 70 73 84 92 108 119 142 172 188 200 210 223 254 261 293 312 317 381 404 413 475 479 480 485 493 515 524 584 585 606 610 612 613 702 747 747 755 759 792 794 855 858 872 874 923 925 964 966 1043 1043 1103 1104 1139 1139 1229 1232 1276 1285 1288 1291 1351 1352 1464 1466 1511 1516 1572 1590 1602 1603 1607 1612 3146 3148 3150 3152 3162 3164 3177 3179 3418 3754 3810 3830", "B3LYP-D4_atoms_Å": "Ni 0.000 0.000 0.000; O -0.300 -1.963 -0.573; C 0.367 -2.770 0.266; C 0.477 -4.154 0.064; C 1.172 -4.972 0.972; C 1.769 -4.403 2.099; C 1.673 -3.018 2.320; C 0.983 -2.180 1.426; O 0.872 -0.864 1.606; H 0.003 -4.588 -0.822; H 1.242 -6.049 0.791; H 2.313 -5.029 2.813; H 2.139 -2.564 3.201; O -0.931 0.891 -1.562; C -0.023 1.345 -2.429; C -0.365 2.036 -3.602; C 0.618 2.502 -4.495; C 1.967 2.277 -4.218; C 2.335 1.587 -3.048; C 1.371 1.114 -2.142; O 1.689 0.462 -1.022; H -1.427 2.208 -3.811; H 0.319 3.037 -5.401; H 2.742 2.634 -4.903; H 3.391 1.407 -2.822; O -0.053 1.920 1.061; O -2.136 -0.614 0.834; H -0.302 2.596 0.410; H 0.834 2.179 1.357; H -2.810 -0.186 0.284; H -1.810 -1.372 0.293", "forms_compared_with_outer_waters": {"about": "Each is from its own search, and as DFT left it. Their free energies are by ωB97M-V and the learned potential's vibrations, and are unsure by about 10 kJ/mol. ", "forms": [{"form": "[Ni(C₆H₄O₂)₂(H₂O)₂]²⁻", "spin": "triplet", "shape": "octahedral", "donors": {"phenolic O of C₆H₄O₂": 4, "H₂O": 2}, "free_energy_kJ_per_mol": 0}, {"form": "[Ni(C₆H₄O₂)₂]²⁻", "spin": "singlet", "shape": "square planar", "donors": {"phenolic O of C₆H₄O₂": 4}, "free_energy_kJ_per_mol": 60}]}, "its_clusters_with_outer_waters": [{"hydrogen_bonds_given_to_the_outer_waters": 4, "hydrogen_bonds_taken_from_them": 8, "ωB97M-V_charge_on_them_e": -0.54, "B3LYP-D4_bonds_to_the_centre_Å": {"phenolic O of C₆H₄O₂": [2.059, 2.061, 2.079, 2.083], "H₂O": [2.152, 2.16]}, "ωB97M-V_chemical_potential_less_that_with_no_outer_waters_kJ_per_mol": -94.3}], "the_first_cluster's_B3LYP-D4_atoms_Å": "Ni 0.000 0.000 0.000; O 0.385 -1.653 -1.200; C 1.293 -2.438 -0.602; C 1.931 -3.500 -1.260; C 2.892 -4.287 -0.603; C 3.227 -4.016 0.725; C 2.594 -2.960 1.403; C 1.627 -2.171 0.764; O 1.001 -1.156 1.379; H 1.667 -3.703 -2.302; H 3.377 -5.108 -1.139; H 3.977 -4.621 1.241; H 2.843 -2.738 2.445; O -0.846 1.076 -1.540; C 0.115 1.445 -2.404; C -0.163 1.872 -3.711; C 0.878 2.233 -4.585; C 2.204 2.172 -4.153; C 2.496 1.749 -2.846; C 1.472 1.379 -1.964; O 1.702 0.972 -0.706; H -1.204 1.916 -4.038; H 0.641 2.559 -5.602; H 3.018 2.451 -4.827; H 3.531 1.695 -2.497; O -0.324 1.445 1.573; O -1.880 -0.850 0.612; H -0.283 2.397 1.330; H 0.419 1.311 2.207; H -2.622 -0.205 0.557; H -1.791 -1.122 1.551; O 4.176 1.632 2.076; H 5.040 1.629 2.513; H 4.232 0.961 1.344; O 2.487 3.245 0.461; H 3.103 2.950 1.160; H 2.188 2.386 0.050; O -2.243 3.130 -0.625; H -1.610 3.588 -0.041; H -1.701 2.379 -1.003; O -0.943 -1.725 3.074; H -0.135 -1.591 2.498; H -1.035 -2.684 3.166; O -2.949 -0.213 -2.441; H -2.690 -1.155 -2.312; H -2.126 0.293 -2.163; O -3.398 0.282 -5.086; H -4.361 0.306 -5.186; H -3.250 0.097 -4.123; O 0.726 -1.397 -3.869; H 0.619 -1.483 -2.883; H 0.519 -0.465 -4.043; O -1.891 -2.765 -1.994; H -1.015 -2.389 -1.684; H -1.691 -3.194 -2.839; O -3.909 0.918 -0.037; H -3.764 0.514 -0.923; H -3.422 1.770 -0.092; O 3.996 -0.111 -0.005; H 3.755 -0.992 0.327; H 3.128 0.277 -0.332; O 1.798 0.617 3.165; H 1.647 -0.144 2.539; H 2.649 1.009 2.876; O -0.009 4.140 0.933; H -0.062 4.687 1.730; H 0.956 3.926 0.815"}], "notes_on_the_results": {"doubts": ["[Ni(C₆H₄O₂)(H₂O)₄]: It has an imaginary wavenumber of 141i cm⁻¹, which was counted as real, so it may not be a minimum."]}, "run_times": ["a search by a learned potential (OrbMol-v2, with a cheap continuum), with single points by B3LYP-D4 in C-PCM water in PySCF, 3 runs (3 to 28 atoms): 18 to 1,078 s each on 8 vCPUs (AMD EPYC, Intel Xeon).", "relaxation of the likeliest forms by B3LYP-D4 in C-PCM water, in PySCF, 9 runs (25 to 34 atoms): 313 to 4,993 s each on 16 vCPUs (AMD EPYC, Intel Xeon).", "a search by a learned potential (OrbMol-v2, with a cheap continuum), with single points and forces by B3LYP-D4 in C-PCM water in PySCF, 2 runs (28 atoms): 1,547 to 1,625 s each on 8 vCPUs (AMD EPYC).", "relaxation of the likeliest forms by B3LYP-D4 in C-PCM water, in PySCF (22 atoms): 640 s on 8 vCPUs (AMD EPYC).", "relaxation of the likeliest forms by B3LYP-D4 in C-PCM water, in PySCF, 2 runs (3 to 12 atoms): 17 to 85 s each on 4 vCPUs (AMD EPYC).", "vibrations by B3LYP-D4 in C-PCM water, in PySCF, 2 runs (3 to 12 atoms): 5 to 221 s each on 4 vCPUs (AMD EPYC).", "def2-TZVPD single points in PySCF, in four functionals in SMD water, and in ωB97M-V also in C-PCM and a vacuum, 8 runs (3 to 25 atoms): 11 to 1,960 s each on 4 vCPUs (AMD EPYC, Intel Xeon).", "def2-TZVPD single points in PySCF, in four functionals in SMD water, and in ωB97M-V also in C-PCM and a vacuum, 9 runs (25 to 31 atoms): 1,191 to 3,029 s each on 8 vCPUs (AMD EPYC, Intel Xeon).", "vibrations by B3LYP-D4 in C-PCM water, in PySCF, 4 runs (22 to 25 atoms): 671 to 1,620 s each on 16 vCPUs (AMD EPYC).", "vibrations by B3LYP-D4 in C-PCM water, in PySCF, 2 runs (28 to 31 atoms): 746 to 3,109 s each on 32 vCPUs (AMD EPYC, Intel Xeon).", "a search of outer waters by a learned potential (OrbMol-v2, with a cheap continuum), 6 runs (48 to 67 atoms): 891 to 1,754 s each on 32 vCPUs (AMD EPYC, Intel Xeon).", "relaxation with outer waters by B3LYP-D4 in C-PCM water, in PySCF, 5 runs (61 to 67 atoms): 1,318 to 2,782 s each on 32 vCPUs (AMD EPYC, Intel Xeon).", "def2-TZVPD single points in PySCF, in three functionals in SMD water, 2 runs (61 atoms): 1,272 to 2,244 s each on 32 vCPUs (Intel Xeon).", "vibrations with outer waters by B3LYP-D4 in C-PCM water, in PySCF, 18 runs (48 to 67 atoms): 985 to 5,833 s each on 32 vCPUs (AMD EPYC, Intel Xeon).", "relaxation with outer waters by B3LYP-D4 in C-PCM water, in PySCF, 3 runs (48 atoms): 545 to 1,096 s each on 16 vCPUs (AMD EPYC).", "def2-TZVPD single points in PySCF, in three functionals in SMD water, 3 runs (48 atoms): 778 to 1,150 s each on 16 vCPUs (AMD EPYC, Intel Xeon).", "a search by a learned potential (OrbMol-v2, with a cheap continuum), with single points by B3LYP-D4 in C-PCM water in PySCF, 2 runs (34 to 37 atoms): 1,035 to 1,260 s each on 16 vCPUs (AMD EPYC).", "a search by a learned potential (OrbMol-v2, with a cheap continuum), with single points and forces by B3LYP-D4 in C-PCM water in PySCF, 2 runs (37 atoms): 2,873 to 3,548 s each on 16 vCPUs (AMD EPYC).", "a search by a learned potential (OrbMol-v2, with a cheap continuum and a closed-shell stand-in for the centre), with single points and forces by B3LYP-D4 in C-PCM water in PySCF, 2 runs (37 atoms): 3,308 to 3,624 s each on 16 vCPUs (AMD EPYC).", "def2-TZVPD single points in PySCF, in four functionals in SMD water, and in ωB97M-V also in C-PCM and a vacuum, 2 runs (34 atoms): 1,234 to 1,252 s each on 16 vCPUs (AMD EPYC).", "a search of outer waters by a learned potential (OrbMol-v2, with a cheap continuum), with a closed-shell stand-in for the centre, 2 runs (61 to 67 atoms): 1,757 to 2,069 s each on 32 vCPUs (AMD EPYC).", "def2-TZVPD single points in PySCF, in three functionals in SMD water (67 atoms): 5,236 s on 60 vCPUs (AMD EPYC)."]}